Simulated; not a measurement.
{"property": "adsorption energy", "adsorbate": "CO2", "adsorbate_name": "carbon dioxide", "adsorbate_formula": "CO2", "surface": "a free monolayer of MoS₂", "series": ["Adsorption of oxidants on a free monolayer of MoS₂, changing the oxidant", "Adsorption of CO2 on layered materials, changing the material"], "definition": "The energy of the slab with one adsorbate, less those of the relaxed clean slab and the free adsorbate, so that a negative one means binding. It has no zero-point, thermal or spin–orbit term.", "method": "Plane-wave PAW DFT, with a dipole correction and Gaussian smearing of 0.01 eV, extrapolated to none. r²SCAN+rVV10 relaxed the slabs at a cutoff of 570 eV with a shifted 2×2 mesh. rev-vdW-DF2, RPBE-D3, HSE06-D3 and ωB97M-V are self-consistent single points on those structures, at 510 eV (570 for ωB97M-V). D3 is the dftd3 library's, with zero damping for RPBE and Becke–Johnson damping for HSE06. The free adsorbate is in a box, at Γ. The DFT code's cutoffs are the middle of a smooth edge, and its single points have its search for lower electronic states. The slab's runs have no spin, and that with the adsorbate was tested for a magnetic state.", "slab": "The sheet has the bulk crystal's lattice, and one atom is held so that it can't drift. Its cell has 32 S and 16 Mo, and one adsorbate on one side, which is 0.72 per nm².", "search": "The learned potential PET-MAD with D3 proposed poses from 80 starts and 24 further moves. DFT took a few steps in 10 trials, and went on to relax 4. The search was for the whole molecule, and didn't look for its reactions, whose products may lie much lower. Starts were put in contact, so a barrier may lie between the gas and a structure here.", "known_errors": "Against 9 measured energies of hydrocarbons, N₂ and CO on graphite or graphene, r²SCAN+rVV10 passed our check. It missed them by 0.01 eV on average (3% of their mean), and changes between like cases by 0.02 eV (7%). The other methods' errors in the energies were 6% in rev-vdW-DF2 and 6% in RPBE-D3. No other layered crystal was checked, so this case counts as unchecked. In 76 adsorptions of molecules on silicon and, less often, its oxide and nitride, mostly weak ones, the mean differences from our values corrected to CCSD(T) were 8% (0.05 eV) for r²SCAN+rVV10, 10% for rev-vdW-DF2, 12% for ωB97M-V, 15% for RPBE-D3 and 17% for HSE06-D3. In 70 random cases, two searches that were at least as thorough as this one differed by over 0.05 eV in five (by up to 1.2 eV, or about 50%), and in a sixth only one of them found a minimum with the molecule whole. So a lower structure is missed in a few per cent or more. In 25 cases, 1.3 to 2 times the area moved the energy by 0.02 eV on average (1%), and 0.19 at most. In 27 cases on nine crystalline faces, a slab half as thick again moved it by 0.01 eV on average (1%) and 0.08 at most, but on rutile TiO₂(110) the thickness moved it by up to 0.3 eV (12%).", "adsorption_energy_eV": {"r²SCAN+rVV10": -0.18, "rev-vdW-DF2": -0.15, "RPBE-D3": -0.18, "HSE06-D3": -0.22, "ωB97M-V": -0.2}, "agreement": "The 5 functionals agree on the sign. They span 0.07 eV, or 39% of r²SCAN+rVV10's value.", "in_r²SCAN+rVV10": {"geometry": {"about": "A bond here is a distance within 0.4 Å of the sum of two covalent radii, or 0.3 Å with H.", "binding": "No atom of it is within bonding distance of the surface, and it has no ordinary hydrogen bond.", "pair_that_comes_nearest_to_a_bond_ang": {"adsorbate C to surface S": 3.42}, "height_of_its_lowest_O_over_the_outermost_S_ang": 3.03, "its_most_changed_bonds_free_and_adsorbed_ang": {"C–O": [[1.16, 1.161], [1.16, 1.161]]}, "largest_move_in_the_slab_but_for_H_ang": {"S": 0.01}, "shortest_distance_to_its_periodic_images_ang": 10.73}, "parts_of_the_energy_eV": {"straining_the_slab": 0.0, "straining_the_adsorbate": 0.0, "joining_the_two_in_those_shapes": -0.18}, "rVV10's_term_within_the_whole_eV": -0.12, "bader_charges_e": {"net_on_the_adsorbate's_atoms": -0.02}, "dipole_of_the_free_adsorbate_debye": 0.0, "shift_of_the_vacuum_level_on_adsorption_eV": -0.01, "vibrations": {"about": "Harmonic and unscaled. The slab is fixed. Modes against the surface are rough, and those under 100 cm⁻¹ aren't listed.", "free_per_cm": [2416, 1361, 668, 668], "adsorbed_per_cm": [2404, 1358, 661, 656], "change_of_zero_point_energy_on_adsorption_eV": 0.01}, "structure": {"about": "In Å, from the slab's nearest atom, with z along the outward normal.", "cell_ang": [[12.693, 0.0, 0.0], [-6.346, 10.992, 0.0], [0.0, 0.0, 20.0]], "adsorbate": ["O 1.56 -1.17 3.04", "C 1.57 -0.01 3.03", "O 1.59 1.15 3.03"], "nearest_atoms_of_the_slab": ["S 0.00 0.00 0.00", "S 1.59 2.75 0.00", "S 3.17 0.00 0.00", "S 1.59 -2.75 0.00", "Mo 1.59 0.92 -1.55", "S -1.59 -2.75 0.00", "S -1.59 2.75 0.00", "S 4.76 2.75 0.00", "S 4.76 -2.75 0.00", "Mo 0.00 -1.83 -1.55"]}}, "orbital_levels_from_the_vacuum_eV": {"about": "A thin slab's edges differ from a thick crystal's, and may be those of either face. An empty level within 1.2 eV of the vacuum is left out.", "r²SCAN+rVV10": {"clean_slab_over_the_whole_zone": {"highest_filled": -6.16, "lowest_empty": -4.4}, "free_adsorbate": {"highest_filled": -9.39}, "clean_slab_on_the_mesh": {"highest_filled": -6.19, "lowest_empty": -4.34}, "with_the_adsorbate_on_the_mesh": {"highest_filled": -6.17, "lowest_empty": -4.33, "shares_of_those_on_the_adsorbate": [0.0, 0.0]}}, "HSE06": {"clean_slab_over_the_whole_zone": {"highest_filled": -6.38, "lowest_empty": -4.23}, "free_adsorbate": {"highest_filled": -10.29}, "clean_slab_on_the_mesh": {"highest_filled": -6.44, "lowest_empty": -4.16}, "with_the_adsorbate_on_the_mesh": {"highest_filled": -6.43, "lowest_empty": -4.15, "shares_of_those_on_the_adsorbate": [0.0, 0.0]}}}, "runs_below": "They are those on the slab with its adsorbate, and any that ran out of memory. The references' had like inputs, and are left out with their warnings. The first steps were stopped after six on purpose, which the DFT code can call a failure.", "run_times": ["search for poses with the learned potential PET-MAD-S 1.6.0 and D3 (51 atoms): 389 s on 16 vCPUs (AMD EPYC).", "r²SCAN+rVV10 first steps from several poses in the DFT code, 3 runs (51 atoms): 185 to 314 s each on 8 vCPUs (AMD EPYC).", "r²SCAN+rVV10 relaxation, 3 runs (51 atoms): 31 to 172 s each on 8 vCPUs (AMD EPYC).", "r²SCAN+rVV10 forces at displaced structures, for vibrations, in the DFT code (51 atoms): 797 s on 8 vCPUs (Intel Xeon).", "r²SCAN+rVV10 single point, 2 runs (51 atoms): 284 to 324 s each on 8 vCPUs (AMD EPYC).", "rev-vdW-DF2 and RPBE single points (51 atoms): 34 s on 8 vCPUs (AMD EPYC).", "HSE06 single point (51 atoms): 20 s on one H200.", "ωB97M-V single point (51 atoms): 31 s on one H200."]}